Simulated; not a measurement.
{"formula": "CaFeOS", "space_group": "P6_3mc", "property": "lattice thermal conductivity", "of": {"temperature_K": 300}, "method": {"name": "harmonic phonons by finite displacements in r²SCAN", "program": "Our DFT code for the forces and phonopy 4.13 for the interpolation, with our own scripts for the force constants and sums", "known_error": "In our tests of r²SCAN, 11 of 136 crystals with a measured structure had an imaginary mode, and in 7 crystals whose lowest mode was at 20i to 73i cm⁻¹, VASP's lay within 9 cm⁻¹ of it."}, "notes": ["Its magnetic state has less symmetry than its space group, as has any distortion that comes with it, which can split modes, and where it makes two kinds of one named point, the softer is listed.", "The remaining notes are on the crystal's structure and ground state.", "r²SCAN can choose the wrong magnetic order, or give one to a crystal that really has none.", "r²SCAN puts the magnetic metals Cr, Fe and Co too low in energy beside many of their compounds, so this crystal's energy above the hull may be too high."], "caution": "Some of these results are doubtful; see the notes after them.", "values": {"conductivity_W_per_m_K": null}, "structure": {"cell": {"a": 3.753, "c": 11.154}, "sites": [["Ca", "2b", "1/3", "2/3", 0], ["Fe", "2a", 0, 0, 0.2342], ["O", "2a", 0, 0, 0.0678], ["S", "2b", "1/3", "2/3", 0.3164]], "relaxed_in": "r²SCAN", "starting_structure": "a measured one from the Crystallography Open Database"}, "ground_state": {"method": "r²SCAN", "program": "our DFT code", "energy_above_hull_meV_per_atom": 44, "magnetic_order": "antiferromagnetic"}, "notes_on_the_results": {"notes": ["No conductivity was calculated, since the Boltzmann equation needs every phonon to be real.", "There are imaginary modes at 2 of the 6 wavevectors that were calculated. The lowest calculated mode is 37i cm⁻¹ at M. It has 85% of its kinetic energy on Fe and 11% on S, and moves the atoms mostly perpendicular to c. Fe moves furthest. So the crystal would distort at 0 K, unless zero-point motion prevents it. Heat can make such a structure stable, which harmonic phonons can't show.", "The remaining notes are on the crystal's structure and ground state.", "In its magnetic order, a distortion shifts atoms by up to 0.08 Å, which is averaged out in the structure that is given.", "Without a U, the gap in r²SCAN of a compound with moments on an open d shell can be several times too narrow."]}, "run_times": {"this_property": ["Our DFT code, r²SCAN single point, 65 runs (spin-polarised): from 25 s (16 atoms, 192 k-points) to 3.5 min (32 atoms, 96 k-points) on 16 vCPUs, summing to 99 min.", "Our DFT code, PBEsol+U single point, 5 runs (16 atoms, spin-polarised): from 10 s (24 k-points, light settings) to 26 s (150 k-points) on 4 vCPUs (AMD EPYC), summing to 83 s.", "Our DFT code, PBEsol+U search for the lowest filling of the orbitals, 2 runs (16 atoms, 18 k-points, spin-polarised, light settings): 19 to 27 s each on 4 vCPUs (AMD EPYC).", "Our DFT code, PBEsol+U relaxation (16 atoms, 36 k-points, spin-polarised, 7 steps): 27 s on 4 vCPUs (AMD EPYC).", "Our DFT code, PBEsol+U single point with band energies, 3 runs (16 atoms, 150 k-points, spin-polarised): from 20 s (bands at 20 k-points) to 34 s (bands at 79 k-points) on 16 vCPUs (AMD EPYC), summing to 77 s.", "Our DFT code, PBEsol+U DFPT permittivity and Born charges with their ground state (16 atoms, 60 k-points, 240-point k-mesh for the field's response in a reduced basis, spin-polarised): 3.3 min on 16 vCPUs (AMD EPYC).", "phonopy, phonon spectrum and thermal properties from given force constants (8 atoms): 2 s on 4 vCPUs (AMD EPYC).", "phonopy, phonon density of states from given force constants (8 atoms): 2 s on 4 vCPUs (AMD EPYC).", "Together these used 28 vCPU-hours."]}}